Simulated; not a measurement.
{"formula": "Sr4Pd2Ag3", "space_group": "C2/m", "property": "optical response and colour of a metal", "method": {"name": "r²SCAN", "program": "dft", "known_error": "In our tests on 21 metals, its reflectance near 633 nm missed the measured one by 4 percentage points in the median, but by 19 to 28 in copper, TiN and AuAl₂, and in an earlier test by 38 in VN."}, "notes": ["The spectrum is that of independent particles, without local fields or spin–orbit coupling. The free electrons' damping isn't calculated, but taken as 0.1 eV. The transitions between bands are smeared by 0.1 eV, and their lifetimes, which would smooth peaks and dips, are left out.", "A reflectance is a flat surface's at normal incidence, and the colour is that of its mirror reflection in daylight. They and ε are means over polarisations. The film is free-standing and has that mean ε, and the sunlight is AM1.5G. The sphere is far smaller than the wavelength, and a value for a range is a mean over photon energy.", "r²SCAN puts the filled d bands of Ag too high, so any transitions from them begin too low, in a true metal by some tenths of an eV.", "The lowest plasmon is taken as the first energy at which ε₁ rises through zero with an ε₂ under 2, or under 5 if that zero is sharp. The strongest peak of energy loss can lie far higher."], "values": {"unscreened_plasma_energy_of_free_electrons_eV": 3.13, "least_unscreened_plasma_energy_over_polarisations_eV": 2.07, "polarisation_of_plasmon_and_onset": "in the direction in which the crystal conducts best", "lowest_plasmon_eV": 7.67, "interband_onset_eV": null, "reflectance_percent": {"450 nm": 40, "550 nm": 56, "633 nm": 63, "650 nm": 64}, "permittivity_at_633_nm": {"ε1": -7.4, "ε2": 8.5}, "interband_ε2": {"0.5 eV": 59, "0.75 eV": 48, "1 eV": 30, "1.25 eV": 19, "1.5 eV": 14, "2 eV": 7.9, "3 eV": 4.9, "5 eV": 3.3}, "plasmonic_quality_−ε1/ε2_at_633_nm": 0.87, "colour_CIELAB": {"L*": 80, "a*": 1, "b*": 16, "C*": 16}, "sunlight_absorbed_by_an_opaque_piece_percent": 39, "daylight_through_a_10_nm_film_percent": 50, "width_of_hyperbolic_range_eV": 0.0, "absorption_of_a_small_sphere_in_water_um2_per_um3": {"400 to 700 nm": 40, "700 to 1350 nm": 6.8}, "mean_interband_ε2_from_800_to_2500_nm": 32}, "structure": {"cell": {"a": 16.663, "b": 4.35, "c": 7.521, "beta": 110.3}, "sites": [["Sr", "4i", 0.2348, 0, 0.1945], ["Sr", "4i", 0.4361, 0, 0.6525], ["Pd", "4i", 0.3942, 0, 0.0318], ["Ag", "2a", 0, 0, 0], ["Ag", "4i", 0.0968, 0, 0.7277]], "relaxed_in": "r²SCAN", "starting_structure": "a calculated one from the Alexandria database"}, "ground_state": {"method": "r²SCAN", "program": "dft", "energy_above_hull_meV_per_atom": 93, "magnetic_order": "none"}, "notes_on_the_results": {"notes": ["The free electrons' plasma energy is 3.13 eV (3.7 along b, 3.4 at 6° from c and 2.1 nearly perpendicular to the bc plane). The plasmon is given for light polarised in the direction in which the crystal conducts best. That polarisation's ε₁ first rises through zero at 5.57 eV, but with an ε₂ of 2.3 that is too damped to count as a plasmon. With such a loss a zero counts only if its width is under a fifth of its energy, and this one's width is 4.48 eV. The lowest zero that is sharp, or has little loss, is the plasmon at 7.67 eV.", "For light polarised in the direction in which the crystal conducts best, the ε₂ of the transitions between bands is already over 1 at 0.3 eV, the lowest energy that is looked at, so no onset is given. A clear window, in which it stays under 1 just above the plasmon, is looked for only where the plasmon lies under 5 eV.", "At 633 nm, by axis, ε is −9.2 + 8.8i along b, −8.0 + 6.9i at 32° from c and −5.1 + 10i at 52° from a. Depending on the polarisation, the reflectance runs from 55 to 68%, a contrast of 12 points by the unrounded values.", "The absorption of a small sphere of it in water has no strong, clear peak between 0.5 and 5 eV. The sphere's plasmon needs ε₁ near −3.5 and a small ε₂.", "From 2.98 eV to 4.35 eV, ε₁ is negative for one polarisation and positive for another, and that is the widest of several such stretches. But to count as hyperbolic it has to be larger in size than ε₂ in both, and no such range is 0.05 eV wide. Within that stretch it comes nearest at 3.68 eV, where ε is −1.9 + 3.7i along b and 1.4 + 4.8i at 43° from c."]}, "run_times": {"this_property": ["r²SCAN single point with independent-particle optics (9 atoms, 240 k-points, 60-point k-mesh for the optics, 168 bands, k·p interpolation between the k-points): 2.4 min on 4 vCPUs (Intel Xeon)."]}}